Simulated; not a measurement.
{"formula": "YSnTe3", "space_group": "C2/m", "property": "band gap", "method": {"name": "HSE06, without phonons or spin–orbit coupling, but for the values that name the coupling", "program": "dft", "known_error": "In our tests HSE06 closed several narrow gaps, of up to 0.3 eV, and an optical one of 0.75 eV. A zero can also be false where the real crystal has a lower symmetry."}, "notes": ["The calculation keeps the crystal's symmetry, so it could miss a gap that needs orbitals or charges to order, or atoms to pair."], "caution": "The crystal's structure or ground state is in some doubt; see the notes after the results.", "values": {"band_gap_eV": 0.0, "band_gap_with_spin_orbit_eV": 0.0}, "structure": {"cell": {"a": 18.605, "b": 4.51, "c": 8.158, "beta": 104.19}, "sites": [["Y", "4i", 0.2191, 0, 0.2472], ["Sn", "4i", 0.4528, 0, 0.3042], ["Te", "4i", 0.0354, 0, 0.1743], ["Te", "4i", 0.1692, 0, 0.5793], ["Te", "4i", 0.3333, 0, 0.009]], "relaxed_in": "r²SCAN+rVV10", "starting_structure": "a calculated one from the Alexandria database"}, "ground_state": {"method": "r²SCAN+rVV10", "program": "dft", "energy_above_hull_meV_per_atom": 71, "band_gap_eV": 0.0, "band_gap_with_spin_orbit_eV": 0.0, "magnetic_order": "none"}, "notes_on_the_results": {"notes": ["The bands touch, cross or nearly do, so any gap is under 0.05 eV.", "The band edges aren't followed once the gap has closed, so how far the bands overlap or have crossed is unknown.", "When HSE06 is made self-consistent with spin–orbit coupling, any gap is still under 0.05 eV.", "The remaining notes are on the crystal's structure and ground state.", "The ground state's bands, in r²SCAN+rVV10, touch or overlap only slightly, and that functional can close a real gap."]}, "run_times": {"this_property": ["HSE06 single point with band energies (10 atoms, 72 k-points, bands at 5 k-points): 24 s on 32 vCPUs (AMD EPYC).", "HSE06+SOC single point with band energies (10 atoms, 72 k-points, bands at 3 k-points): 3.8 min on 32 vCPUs (AMD EPYC).", "Together these used 2.2 vCPU-hours."]}}